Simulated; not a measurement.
{"formula": "Nb2Pd3Se8", "space_group": "Pbam", "property": "point defect", "of": {"defect": "interstitial Nb"}, "method": {"name": "r²SCAN supercell at one k-point, searched from several starting structures in PBEsol, corrected for its size, and set against HSE06's band edges", "program": "VASP 6.6.1, with our DFT code for the band edges and the permittivity, and pydefect 0.10.1 for the correction"}, "notes": ["Charges from +5 to −3 were calculated, in a supercell of 78 atoms whose images lie 10.8 Å apart. There, at one mean-value k-point, away from Γ, VASP relaxed 30 defect structures with PBEsol, and then, with r²SCAN, the best at each charge that the defect held. A relaxation stops, often at its first step in the second functional, once it is predicted to gain under 4 meV more in the first or 8 meV in the second, and that gain is counted. One that runs out of steps may have up to 50 meV left. The size correction (after Kumagai and Oba) uses a static permittivity of 12.9 to 19.2 by axis."], "caution": "Some of these results are doubtful; see the notes after them.", "structure": {"cell": {"a": 11.029, "b": 15.384, "c": 3.592}, "sites": [["Pd", "2a", 0, 0, 0], ["Pd", "4g", 0.1398, 0.2776, 0], ["Nb", "4h", 0.2, 0.8776, 0.5], ["Se", "4g", 0.0316, 0.8427, 0], ["Se", "4g", 0.2227, 0.0011, 0], ["Se", "4h", 0.0672, 0.3756, 0.5], ["Se", "4h", 0.2341, 0.7131, 0.5]], "relaxed_in": "r²SCAN", "starting_structure": "a calculated one from the Materials Project"}, "values": {"host_band_gap_eV": 1.01, "stable_charges": [3, 2, 1, 0], "transition_levels": [{"charges": "+3/+2", "above_valence_band_eV": 0.26, "below_conduction_band_eV": 0.75}, {"charges": "+2/+1", "above_valence_band_eV": 0.76, "below_conduction_band_eV": 0.24}, {"charges": "+1/0", "above_valence_band_eV": 0.96, "below_conduction_band_eV": 0.04}], "formation_energy_with_fermi_level_at_valence_band_top_eV": {"+4": 0.66, "+3": 0.61, "+2": 0.86, "+1": 1.63, "0": 2.59, "-1": 4.3}, "formation_energy_with_fermi_level_in_mid_gap_eV": 1.87, "growth_for_these_energies": {"favours_the_defect": "most", "chemical_potentials_from_elements_at_0_K_eV": {"Nb": -1.53}, "in_equilibrium_with": ["solid NbPd₈ from OQMD", "solid NbSe₂ from the Materials Project"]}, "opposite_growth": {"chemical_potentials_from_elements_at_0_K_eV": {"Nb": -3.25}, "in_equilibrium_with": ["solid Nb₂Se₉ from the Materials Project", "solid PdSe₂ from the Materials Project"], "adds_to_formation_energy_eV": 1.72}, "unpaired_electrons": {"+3": 2, "+2": 3, "+1": null, "0": 3}, "capture_of_a_carrier": {"charge_before": 3, "captures": "electron", "zero_phonon_line_eV": 0.75, "relaxation_energy_eV": 0.14, "mean_phonon_energy_meV": 13, "huang_rhys_factor": 11.3, "classical_barrier_to_nonradiative_capture_eV": 0.64, "emission_peak_if_radiative_eV": 0.61, "emission_width_at_300_K_eV": 0.2}}, "ground_state": {"method": "r²SCAN", "program": "our DFT code", "energy_above_hull_meV_per_atom": 0, "magnetic_order": "none"}, "notes_on_the_results": {"notes": ["Aligned by the mean electrostatic potential, HSE06's valence-band top lies 0.25 eV below r²SCAN's, and its conduction-band bottom 0.05 eV above r²SCAN's, whose gap is 0.70 eV with the supercell's settings. Unless it is said below, a deep level stays put while those edges move, so its depth changes by that edge's shift.", "At a charge of +1 and 0 the electron has a wide orbital made of the band's own states, so that electron's energy is counted from the conduction-band bottom, and moves with it from r²SCAN to HSE06.", "At a charge of +3, with two unpaired electrons and 67% of the atoms' spin on one Nb, it has 5 Se at 2.55 to 2.68 Å and 1 Pd at 3.03 Å. At a charge of +2, with three unpaired electrons and 60% of the atoms' spin on one Nb, it has 5 Se at 2.61 to 2.64 Å and 1 Pd at 3.06 Å. At a charge of +1, with two unpaired electrons and 58% of the atoms' spin on one Nb, it has 5 Se at 2.58 to 2.66 Å and 1 Pd at 3.05 Å. At a charge of 0, with three unpaired electrons and 56% of the atoms' spin on one Nb, it has 5 Se at 2.57 to 2.68 Å and 1 Pd at 3.03 Å.", "At a charge of −1 it or the atoms near it can rearrange, but the best such structure that was found misses being stable by 0.70 eV where it comes nearest: it has 5 Se at 2.47 to 2.69 Å and 2 Pd at 2.86 Å.", "From its element at 0 K, whatever else that would form, it costs 1.53 eV less.", "At a charge of +3 the defect can capture an electron from the conduction-band bottom, which frees 0.75 eV. The atoms then move, by 3.6 amu^½ Å in mass-weighted distance, and give 0.14 eV to phonons, so the emission peaks at 0.61 eV. By the forces that set off that motion, the phonons' mean energy is 13 meV, and so the Huang–Rhys factor is 11. That makes the band 0.10 eV wide at half its height in the cold, and 0.20 eV at 300 K. The two states' parabolas cross 0.64 eV up, which is the classical barrier to capture without light. Any error in HSE06's gap passes into these energies. Stiff modes rule the phonons' mean energy, so the Huang–Rhys factor is a lower bound. This isn't the light of a transition within Nb's own d or f shells, which wasn't calculated. In our tests in GaN, this method's emission peaks were 0.15 to 0.9 eV too low.", "Where Nb has a partly filled d or f shell, its levels are less sure, since r²SCAN misplaces such a shell. The spin isn't settled, since with four unpaired electrons the charge of +1 lies only about 0.02 eV higher than with two. This method has missed carriers that trap themselves on low-spin Co in its oxides, so it may miss one on Pd here, and a level near a band edge may in truth be deeper. That near the valence-band top, and at so high a charge, (+3/+2) may not lie in the gap at all, given the error of the correction for the cell's size.", "These numbers aren't settled, and are only for information. With the Fermi level at the valence-band top, the formation energy came out at 0.90 eV at a charge of +5.", "With the Fermi level at the valence-band top, the formation energy is 6.65 eV at a charge of −3. By these runs that charge is never stable, and in a larger cell the defect may not keep it.", "The size correction reaches 1.7 eV, so the energy at a charge of +4 is less sure. The charge +1 is stable by only 0.10 eV, which is within this method's error, so it may not be stable at all. Each charge's spin was chosen at a k-point that splits degenerate levels, and in PBEsol unless another came close there, so a higher one may be the true one. Only its likeliest places were calculated, so a lower one may have been missed. Only the nearest neighbours are listed, so longer bonds may be left out.", "The remaining notes are on the crystal's structure and ground state.", "At its size, the gap in r²SCAN is typically 20 to 40% too narrow, by our tests, and can be under half the real one."], "on_the_method": {"known_error": "This sort of defect wasn't checked systematically, but donors' levels deeper than 0.1 eV were 0.4 eV from measured ones on average, and anion vacancies' 0.6 eV; formation energies were 0.5 eV off for Schottky and Frenkel pairs, nearly all in halides, and a like calculation of neutral oxygen vacancies was 0.8 eV off."}}, "run_times": {"this_property": ["Our DFT code, r²SCAN single point (26 atoms, 20 k-points): 37 s on 4 vCPUs (Intel Xeon).", "Our DFT code, HSE06 single point with band energies (26 atoms, 24 k-points, bands at 4 k-points): 7.4 min on 32 vCPUs (Intel Xeon).", "Our DFT code, HSE06 single point (26 atoms, 24 k-points): 7.0 min on 32 vCPUs (Intel Xeon).", "Our DFT code, r²SCAN single point with band energies (26 atoms, 32 k-points, bands at 4 k-points): 84 s on 4 vCPUs (Intel Xeon).", "Our DFT code, r²SCAN DFPT Γ-point phonons, permittivity and Born charges with their ground state (26 atoms, 72 k-points, further k-points of its own for the field's response): 11 min on 16 vCPUs (Intel Xeon).", "pydefect, finite-size charge corrections, 39 runs: 2 to 4 s each on 4 vCPUs, summing to 95 s.", "Its runs, timed or not, include those on the perfect crystal, and any on an element, but not those behind its hull of competing phases."]}}